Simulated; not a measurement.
{"formula": "K3La(PO4)2", "space_group": "P2_1/m", "property": "infrared spectrum", "method": {"name": "r²SCAN, from the harmonic vibrations at Γ and the Born charges", "program": "dft", "known_error": "In our tests of r²SCAN on 200 measured infrared and Raman lines of 41 crystals, half of the frequencies were within 1.6% and nine in ten within 7%, soft ones worst, but no intensity was compared with a measurement."}, "notes": ["By symmetry, the optical modes are 26Ag + 16Bg, seen in Raman spectra alone; and 15Au + 24Bu, seen in infrared spectra alone.", "Only a few kinds of bond are examined in naming a mode's motion, so it may also stretch others.", "The lines are at their harmonic, transverse frequencies, and a negative one is imaginary. Stability away from Γ wasn't calculated. Intensities are areas, averaged over directions and for a mole of the formula as it's written. A relative one has the largest as 100, and is null where symmetry forbids the line. Brackets give the direction of the field that is absorbed. Only the main shares of the kinetic energy are given.", "The remaining notes are on the crystal's structure and ground state.", "The gap in r²SCAN is typically 20 to 30% too narrow, by our tests."], "caution": "Some of these results are doubtful; see the notes after them.", "structure": {"cell": {"a": 7.483, "b": 5.66, "c": 9.66, "beta": 90.86}, "sites": [["K", "2e", 0.0095, 0.25, 0.1898], ["K", "2e", 0.3003, 0.25, 0.9165], ["K", "2e", 0.8614, 0.25, 0.5956], ["La", "2e", 0.5081, 0.25, 0.2931], ["P", "2e", 0.2971, 0.25, 0.5749], ["P", "2e", 0.7394, 0.25, 0.9153], ["O", "2e", 0.2149, 0.25, 0.4268], ["O", "2e", 0.5027, 0.25, 0.5609], ["O", "2e", 0.6827, 0.25, 0.0689], ["O", "2e", 0.9419, 0.25, 0.9013], ["O", "4f", 0.2376, 0.0268, 0.6536], ["O", "4f", 0.3403, 0.5275, 0.1566]], "relaxed_in": "r²SCAN", "starting_structure": "a calculated one from the Materials Project"}, "values": {"infrared_active_lines": 39, "strongest_line_cm-1": null, "as_calculated_for_the_unstable_structure": {"strongest_line_cm-1": 1000, "its_intensity_km_per_mol": 2036, "total_intensity_km_per_mol": 8464, "highest_polar_longitudinal_frequency_cm-1": 1123, "lines": [{"frequency_cm-1": -52, "symmetry": "Au (∥ b)", "relative_intensity": 3, "raman_active": false, "kinetic_energy": "O 72%"}, {"frequency_cm-1": 68, "symmetry": "Ag", "relative_intensity": null, "raman_active": true, "kinetic_energy": "O 42%, La 30%, K 23%"}, {"frequency_cm-1": 74, "symmetry": "Bg", "relative_intensity": null, "raman_active": true, "kinetic_energy": "La 77%, O 17%"}, {"frequency_cm-1": 84, "symmetry": "Bg", "relative_intensity": null, "raman_active": true, "kinetic_energy": "O 51%, K 47%"}, {"frequency_cm-1": 95, "symmetry": "Bu (⊥ b)", "relative_intensity": 0, "raman_active": false, "kinetic_energy": "K 66%, O 20%"}, {"frequency_cm-1": 96, "symmetry": "Bg", "relative_intensity": null, "raman_active": true, "kinetic_energy": "K 68%, O 28%"}, {"frequency_cm-1": 97, "symmetry": "Au (∥ b)", "relative_intensity": 3, "raman_active": false, "kinetic_energy": "K 65%, O 27%"}, {"frequency_cm-1": 100, "symmetry": "Au (∥ b)", "relative_intensity": 0, "raman_active": false, "kinetic_energy": "O 78%, K 16%", "motion": "turns PO₄ groups"}, {"frequency_cm-1": 104, "symmetry": "Ag", "relative_intensity": null, "raman_active": true, "kinetic_energy": "K 60%, La 29%"}, {"frequency_cm-1": 109, "symmetry": "Ag", "relative_intensity": null, "raman_active": true, "kinetic_energy": "K 94%"}, {"frequency_cm-1": 113, "symmetry": "Bu (⊥ b)", "relative_intensity": 0, "raman_active": false, "kinetic_energy": "K 78%, La 18%"}, {"frequency_cm-1": 113, "symmetry": "Au (∥ b)", "relative_intensity": 2, "raman_active": false, "kinetic_energy": "K 76%, O 18%"}, {"frequency_cm-1": 119, "symmetry": "Ag", "relative_intensity": null, "raman_active": true, "kinetic_energy": "K 49%, O 22%, La 17%"}, {"frequency_cm-1": 119, "symmetry": "Bg", "relative_intensity": null, "raman_active": true, "kinetic_energy": "K 67%, O 27%"}, {"frequency_cm-1": 125, "symmetry": "Bu (⊥ b)", "relative_intensity": 0, "raman_active": false, "kinetic_energy": "K 83%"}, {"frequency_cm-1": 129, "symmetry": "Ag", "relative_intensity": null, "raman_active": true, "kinetic_energy": "K 66%, La 26%"}, {"frequency_cm-1": 133, "symmetry": "Ag", "relative_intensity": null, "raman_active": true, "kinetic_energy": "K 79%"}, {"frequency_cm-1": 137, "symmetry": "Bu (⊥ b)", "relative_intensity": 4, "raman_active": false, "kinetic_energy": "K 78%"}, {"frequency_cm-1": 140, "symmetry": "Bg", "relative_intensity": null, "raman_active": true, "kinetic_energy": "O 64%, K 32%", "motion": "turns PO₄ groups"}, {"frequency_cm-1": 143, "symmetry": "Au (∥ b)", "relative_intensity": 0, "raman_active": false, "kinetic_energy": "K 52%, O 25%, La 16%"}, {"frequency_cm-1": 147, "symmetry": "Bg", "relative_intensity": null, "raman_active": true, "kinetic_energy": "O 87%", "motion": "turns PO₄ groups"}, {"frequency_cm-1": 147, "symmetry": "Bu (⊥ b)", "relative_intensity": 5, "raman_active": false, "kinetic_energy": "K 44%, O 31%, La 15%"}, {"frequency_cm-1": 147, "symmetry": "Ag", "relative_intensity": null, "raman_active": true, "kinetic_energy": "O 48%, K 36%, La 15%"}, {"frequency_cm-1": 156, "symmetry": "Ag", "relative_intensity": null, "raman_active": true, "kinetic_energy": "K 53%, O 35%"}, {"frequency_cm-1": 159, "symmetry": "Bg", "relative_intensity": null, "raman_active": true, "kinetic_energy": "O 54%, K 39%"}, {"frequency_cm-1": 161, "symmetry": "Au (∥ b)", "relative_intensity": 2, "raman_active": false, "kinetic_energy": "O 88%", "motion": "turns PO₄ groups"}, {"frequency_cm-1": 163, "symmetry": "Bu (⊥ b)", "relative_intensity": 4, "raman_active": false, "kinetic_energy": "K 65%, O 32%"}, {"frequency_cm-1": 170, "symmetry": "Ag", "relative_intensity": null, "raman_active": true, "kinetic_energy": "O 54%, K 24%, P 21%", "motion": "shifts PO₄ groups"}, {"frequency_cm-1": 170, "symmetry": "Au (∥ b)", "relative_intensity": 5, "raman_active": false, "kinetic_energy": "O 50%, K 44%"}, {"frequency_cm-1": 171, "symmetry": "Bu (⊥ b)", "relative_intensity": 13, "raman_active": false, "kinetic_energy": "O 61%, K 30%"}, {"frequency_cm-1": 173, "symmetry": "Bg", "relative_intensity": null, "raman_active": true, "kinetic_energy": "O 69%, K 15%, P 15%"}, {"frequency_cm-1": 174, "symmetry": "Ag", "relative_intensity": null, "raman_active": true, "kinetic_energy": "K 56%, O 28%"}, {"frequency_cm-1": 177, "symmetry": "Bu (⊥ b)", "relative_intensity": 3, "raman_active": false, "kinetic_energy": "K 56%, O 25%"}, {"frequency_cm-1": 191, "symmetry": "Ag", "relative_intensity": null, "raman_active": true, "kinetic_energy": "O 54%, K 22%"}, {"frequency_cm-1": 197, "symmetry": "Bu (⊥ b)", "relative_intensity": 13, "raman_active": false, "kinetic_energy": "O 55%, La 22%, P 17%"}, {"frequency_cm-1": 197, "symmetry": "Ag", "relative_intensity": null, "raman_active": true, "kinetic_energy": "O 64%, K 18%"}, {"frequency_cm-1": 197, "symmetry": "Bg", "relative_intensity": null, "raman_active": true, "kinetic_energy": "O 58%, K 24%"}, {"frequency_cm-1": 201, "symmetry": "Bu (⊥ b)", "relative_intensity": 6, "raman_active": false, "kinetic_energy": "O 77%, K 17%", "motion": "turns PO₄ groups"}, {"frequency_cm-1": 201, "symmetry": "Au (∥ b)", "relative_intensity": 16, "raman_active": false, "kinetic_energy": "O 75%", "motion": "turns PO₄ groups"}, {"frequency_cm-1": 208, "symmetry": "Bu (⊥ b)", "relative_intensity": 4, "raman_active": false, "kinetic_energy": "La 39%, O 31%, K 20%"}, {"frequency_cm-1": 210, "symmetry": "Au (∥ b)", "relative_intensity": 2, "raman_active": false, "kinetic_energy": "O 84%", "motion": "turns PO₄ groups"}, {"frequency_cm-1": 216, "symmetry": "Ag", "relative_intensity": null, "raman_active": true, "kinetic_energy": "O 60%, P 25%", "motion": "shifts PO₄ groups"}, {"frequency_cm-1": 218, "symmetry": "Bg", "relative_intensity": null, "raman_active": true, "kinetic_energy": "O 87%", "motion": "turns PO₄ groups"}, {"frequency_cm-1": 230, "symmetry": "Ag", "relative_intensity": null, "raman_active": true, "kinetic_energy": "O 41%, La 35%"}, {"frequency_cm-1": 232, "symmetry": "Bu (⊥ b)", "relative_intensity": 5, "raman_active": false, "kinetic_energy": "O 60%, P 28%", "motion": "shifts PO₄ groups"}, {"frequency_cm-1": 388, "symmetry": "Au (∥ b)", "relative_intensity": 0, "raman_active": false, "kinetic_energy": "O 100%", "motion": "bends PO₄ groups"}, {"frequency_cm-1": 400, "symmetry": "Au (∥ b)", "relative_intensity": 1, "raman_active": false, "kinetic_energy": "O 100%", "motion": "bends PO₄ groups"}, {"frequency_cm-1": 402, "symmetry": "Bu (⊥ b)", "relative_intensity": 0, "raman_active": false, "kinetic_energy": "O 99%", "motion": "bends PO₄ groups"}, {"frequency_cm-1": 403, "symmetry": "Ag", "relative_intensity": null, "raman_active": true, "kinetic_energy": "O 99%", "motion": "bends PO₄ groups"}, {"frequency_cm-1": 406, "symmetry": "Bg", "relative_intensity": null, "raman_active": true, "kinetic_energy": "O 100%", "motion": "bends PO₄ groups"}, {"frequency_cm-1": 414, "symmetry": "Bg", "relative_intensity": null, "raman_active": true, "kinetic_energy": "O 100%", "motion": "bends PO₄ groups"}, {"frequency_cm-1": 430, "symmetry": "Ag", "relative_intensity": null, "raman_active": true, "kinetic_energy": "O 99%", "motion": "bends PO₄ groups"}, {"frequency_cm-1": 447, "symmetry": "Bu (⊥ b)", "relative_intensity": 0, "raman_active": false, "kinetic_energy": "O 98%", "motion": "bends PO₄ groups"}, {"frequency_cm-1": 537, "symmetry": "Au (∥ b)", "relative_intensity": 5, "raman_active": false, "kinetic_energy": "O 73%, P 27%", "motion": "bends PO₄ groups"}, {"frequency_cm-1": 539, "symmetry": "Bu (⊥ b)", "relative_intensity": 5, "raman_active": false, "kinetic_energy": "O 73%, P 26%", "motion": "bends PO₄ groups"}, {"frequency_cm-1": 551, "symmetry": "Bg", "relative_intensity": null, "raman_active": true, "kinetic_energy": "O 76%, P 23%", "motion": "bends PO₄ groups"}, {"frequency_cm-1": 552, "symmetry": "Ag", "relative_intensity": null, "raman_active": true, "kinetic_energy": "O 76%, P 23%", "motion": "bends PO₄ groups"}, {"frequency_cm-1": 559, "symmetry": "Bu (⊥ b)", "relative_intensity": 10, "raman_active": false, "kinetic_energy": "O 70%, P 29%", "motion": "bends PO₄ groups"}, {"frequency_cm-1": 561, "symmetry": "Ag", "relative_intensity": null, "raman_active": true, "kinetic_energy": "O 74%, P 25%", "motion": "bends PO₄ groups"}, {"frequency_cm-1": 567, "symmetry": "Ag", "relative_intensity": null, "raman_active": true, "kinetic_energy": "O 76%, P 23%", "motion": "bends PO₄ groups"}, {"frequency_cm-1": 571, "symmetry": "Bu (⊥ b)", "relative_intensity": 1, "raman_active": false, "kinetic_energy": "O 81%, P 19%", "motion": "bends PO₄ groups"}, {"frequency_cm-1": 573, "symmetry": "Au (∥ b)", "relative_intensity": 2, "raman_active": false, "kinetic_energy": "O 68%, P 31%", "motion": "bends PO₄ groups"}, {"frequency_cm-1": 579, "symmetry": "Bg", "relative_intensity": null, "raman_active": true, "kinetic_energy": "O 70%, P 29%", "motion": "bends PO₄ groups"}, {"frequency_cm-1": 582, "symmetry": "Bu (⊥ b)", "relative_intensity": 10, "raman_active": false, "kinetic_energy": "O 77%, P 22%", "motion": "bends PO₄ groups"}, {"frequency_cm-1": 600, "symmetry": "Ag", "relative_intensity": null, "raman_active": true, "kinetic_energy": "O 82%, P 17%", "motion": "bends PO₄ groups"}, {"frequency_cm-1": 928, "symmetry": "Ag", "relative_intensity": null, "raman_active": true, "kinetic_energy": "O 100%", "motion": "stretches P–O symmetrically"}, {"frequency_cm-1": 929, "symmetry": "Bu (⊥ b)", "relative_intensity": 0, "raman_active": false, "kinetic_energy": "O 100%", "motion": "stretches P–O symmetrically"}, {"frequency_cm-1": 952, "symmetry": "Bu (⊥ b)", "relative_intensity": 4, "raman_active": false, "kinetic_energy": "O 98%", "motion": "stretches P–O symmetrically"}, {"frequency_cm-1": 958, "symmetry": "Au (∥ b)", "relative_intensity": 66, "raman_active": false, "kinetic_energy": "O 57%, P 42%", "motion": "stretches P–O antisymmetrically"}, {"frequency_cm-1": 959, "symmetry": "Bg", "relative_intensity": null, "raman_active": true, "kinetic_energy": "O 57%, P 43%", "motion": "stretches P–O antisymmetrically"}, {"frequency_cm-1": 960, "symmetry": "Ag", "relative_intensity": null, "raman_active": true, "kinetic_energy": "O 93%", "motion": "stretches P–O"}, {"frequency_cm-1": 977, "symmetry": "Ag", "relative_intensity": null, "raman_active": true, "kinetic_energy": "O 62%, P 38%", "motion": "stretches P–O antisymmetrically"}, {"frequency_cm-1": 1000, "symmetry": "Bu (⊥ b)", "relative_intensity": 100, "raman_active": false, "kinetic_energy": "O 57%, P 43%", "motion": "stretches P–O antisymmetrically"}, {"frequency_cm-1": 1014, "symmetry": "Au (∥ b)", "relative_intensity": 46, "raman_active": false, "kinetic_energy": "O 55%, P 45%", "motion": "stretches P–O antisymmetrically"}, {"frequency_cm-1": 1015, "symmetry": "Bg", "relative_intensity": null, "raman_active": true, "kinetic_energy": "O 55%, P 45%", "motion": "stretches P–O antisymmetrically"}, {"frequency_cm-1": 1017, "symmetry": "Ag", "relative_intensity": null, "raman_active": true, "kinetic_energy": "O 56%, P 44%", "motion": "stretches P–O antisymmetrically"}, {"frequency_cm-1": 1020, "symmetry": "Bu (⊥ b)", "relative_intensity": 33, "raman_active": false, "kinetic_energy": "O 57%, P 43%", "motion": "stretches P–O antisymmetrically"}, {"frequency_cm-1": 1038, "symmetry": "Ag", "relative_intensity": null, "raman_active": true, "kinetic_energy": "O 55%, P 45%", "motion": "stretches P–O antisymmetrically"}, {"frequency_cm-1": 1074, "symmetry": "Bu (⊥ b)", "relative_intensity": 35, "raman_active": false, "kinetic_energy": "O 58%, P 42%", "motion": "stretches P–O antisymmetrically"}, {"frequency_cm-1": 1095, "symmetry": "Bu (⊥ b)", "relative_intensity": 1, "raman_active": false, "kinetic_energy": "O 57%, P 43%", "motion": "stretches P–O antisymmetrically"}, {"frequency_cm-1": 1102, "symmetry": "Ag", "relative_intensity": null, "raman_active": true, "kinetic_energy": "O 56%, P 44%", "motion": "stretches P–O antisymmetrically"}]}}, "ground_state": {"method": "r²SCAN", "program": "dft", "energy_above_hull_meV_per_atom": 0, "magnetic_order": "none"}, "notes_on_the_results": {"notes": ["No line or strength counts as a value, since the structure is unstable.", "The Born charges, as means over directions and each element's atoms, are 1.21 for K, 4.11 for La, 3.37 for P and −1.81 for O. A line's dipole needn't follow from the mean Born charges, since their principal values run from 2.48 to 3.77 for P and from −3.44 to −1.20 for O.", "An imaginary frequency means that in r²SCAN the crystal would distort along that vibration. Moving the atoms along the vibration at 52i cm⁻¹ would lower the space group to P2_1."]}, "run_times": {"this_property": ["r²SCAN DFPT Γ-point phonons, permittivity and Born charges with their ground state (28 atoms, 24 k-points, further k-points of its own for the field's response): 1.7 min on 16 vCPUs (Intel Xeon)."]}}